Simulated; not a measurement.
{"fragment": "cyclo[C(O)CH2CH2CHCHCH2CH2CH]", "formula": "C8H11O", "face": "Cu(111)", "about": "Part of a network of reactions for the thermal atomic layer deposition of Cu on itself. The slab was cut from the crystal at rev-vdW-DF2's lattice (a = 3.608 Å), and is 6.2 Å thick, with its lowest 50% of atoms held. In rev-vdW-DF2's tests of this slab with Cl, CO and an adatom, a finer k-mesh than the energies' moved an energy of adsorption by up to 0.02 eV (1.4%), a wider cell (where the site was the same) by 0.03 eV (2.2%), and more held layers by 0.04 eV (3.0%), where the percentages are of those energies' mean size.", "method": "Plane-wave PAW DFT. rev-vdW-DF2 made the structures and vibrations, from starts that learned potentials proposed, and r²SCAN+rVV10, optB88-vdW and RPBE are single points on those structures. optB88-vdW is close kin to rev-vdW-DF2, so their agreement shows little, and RPBE has no dispersion, so it binds large fragments too weakly. A star marks what is adsorbed. Each fragment is alone in its cell on a clean face, where a film that grows is crowded and rough. Energies are electronic, with no zero-point energy unless they say so. The slab is Cu64, with its lowest 32 atoms held, in a cell of 0.90 nm² by 25 Å, with a dipole correction. Its k-mesh is 2×2 shifted for structures and 4×4 shifted for energies, which are extrapolated from a Gaussian smearing of 0.2 eV. Each energy had a search for lower electronic states. rev-vdW-DF2's also tested for a magnet, and the other methods have spin only where it found one. Free molecules and solids were relaxed in rev-vdW-DF2 too, in cells and meshes of their own, and each method has one cutoff for them and the slab. Atoms count as bonded within 1.22 times the sum of their covalent radii plus 0.1 Å, and hollows of different stacking aren't told apart. Wavenumbers are with the slab held still, so by the reduced mass the stretch of a bond to one of its atoms is too low, by up to about half where that atom is much the lighter.", "search": "The learned potential PET-MAD relaxed 112 starts, which were made by docking it at random sites. It then tried 96 changes to the lowest. Another learned potential relaxed 144 more starts. DFT relaxed 5 of the proposed structures.", "known_errors": ["Against 9 binding energies of H, O and small molecules on Ru, Rh and Ir, derived from measurements, the mean absolute error was 0.33 eV (29% of the mean size) in rev-vdW-DF2, 0.49 (43%) in r²SCAN+rVV10, 0.33 (29%) in optB88-vdW and 0.29 (25%) in RPBE. In rev-vdW-DF2, all of them were too strong. RPBE's error is mostly that of NH₃ and two alkanes, which it binds too weakly or not at all. In rev-vdW-DF2, 7 differences between them of over 0.2 eV (0.61 on average) were 25% off, and 100% had the right sign. So rev-vdW-DF2 missed our pass mark (0.2 eV and 25%, with differences under 50% off and 85% right in sign). Trends between faces are barely tested. No measured case had a halogen, a precursor or a large ligand, or was on Mo or a compound.", "A random 75 early fragments were searched again, about three times as hard and from another seed. In rev-vdW-DF2 that found a state over 0.1 eV lower (3% of a mean formation energy) in 6 of them, by at most 0.8 eV. The larger ones among them had had about 50 to 65 starts on PET-MAD, where later ones have 112."], "first_starts_that_became_something_else_on_PET-MAD": {"[O][C]1[CH2][CH2][CH]2[CH][CH2][CH2][CH]12*": 2, "[O][C]1[CH2][CH2][CH][CH]2[CH2][CH2][CH]12*": 2}, "formation_energy_eV": {"reaction": "H2O(g) + 8 CH4(g) → cyclo[C(O)CH2CH2CHCHCH2CH2CH]* + 11.5 H2(g)", "rev-vdW-DF2": 8.09, "r²SCAN+rVV10": 8.76, "optB88-vdW": 7.88, "RPBE": 11.01, "range": "3.13 eV, 35% of their mean size (0.88 eV without RPBE)", "signs": "agree"}, "in_rev-vdW-DF2": {"bonded": "O to 1 Cu; C to 1 Cu", "bonds_to_the_slab_Å": {"O1–Cu(s)": [2.01], "C3–Cu(s)": [2.15]}, "own_bonds_Å": {"O1–C2": 1.28, "C2–C3": 1.43, "C3–C5": 1.52, "C5–C8": 1.53, "C8–C11": 1.5, "C11–C13": 1.35, "C13–C15": 1.5, "C2–C18": 1.51, "C15–C18": 1.53}, "bader_charge_e": -0.44, "bader_charges_e": {"O1": -1.13, "C2": 0.75, "C3": -0.18, "C5": 0.06, "C8": 0.03, "C11": -0.07, "C13": -0.06, "C15": 0.04, "C18": 0.03}, "work_function_eV": {"clean": 5.02, "with_it": 3.93}, "d_band_centre_of_the_bonded_atoms_when_clean_eV": -2.44, "largest_move_of_a_slab_atom_Å": 0.18, "wavenumbers_cm-1": "50 52 73 89 119 153 170 206 224 251 322 362 382 481 496 569 621 658 713 728 738 796 834 860 919 969 974 991 995 1053 1117 1141 1180 1192 1205 1234 1282 1292 1317 1318 1350 1361 1378 1395 1401 1417 1434 1444 1631 2716 2825 2847 2892 2906 2910 2943 2954 2962 2992 3003", "poses_and_their_eV_above_it_on_the_structures_mesh": [["O to 1 Cu; C to 1 Cu", 0.0], ["O to 2 Cu", 0.0], ["O to 2 Cu", 0.02], ["O to 2 Cu; C to 1 Cu", 0.06]], "structure_Å": "O1 0.00 0.00 2.00; C2 -0.62 0.94 2.61; C3 -1.93 1.37 2.26; H4 -2.54 0.48 1.99; C5 -2.68 2.32 3.19; H6 -2.47 2.04 4.24; H7 -3.76 2.15 3.05; C8 -2.45 3.82 3.01; H9 -3.07 4.14 2.13; H10 -2.93 4.35 3.85; C11 -1.10 4.45 2.79; H12 -1.23 5.50 2.51; C13 0.19 4.07 2.89; H14 0.90 4.88 2.67; C15 0.91 2.83 3.32; H16 1.58 3.13 4.16; H17 1.61 2.55 2.51; C18 0.13 1.59 3.75; H19 0.85 0.84 4.12; H20 -0.55 1.85 4.58; Cu(s) -0.42 -0.43 0.09; Cu(s) -1.76 1.86 0.17"}, "run_times": ["a search for a fragment's poses with the learned potential PET-MAD (84 atoms): 827 s on 16 vCPUs (AMD EPYC).", "relaxations with a learned potential, and not DFT (84 atoms): 17 s on one shared H100.", "rev-vdW-DF2 relaxation of a slab, 6 runs (64 to 84 atoms): 33 to 443 s each on 16 vCPUs (AMD EPYC).", "rev-vdW-DF2 single point on a slab, with a search for lower electronic states, 4 runs (64 to 84 atoms): 22 to 410 s each on 16 vCPUs (AMD EPYC, Intel Xeon).", "r²SCAN+rVV10 single point on a slab, with a search for lower electronic states, 2 runs (64 to 84 atoms): 201 to 210 s each on 16 vCPUs (AMD EPYC).", "optB88-vdW single point on a slab, with a search for lower electronic states, 2 runs (64 to 84 atoms): 73 to 115 s each on 16 vCPUs (AMD EPYC, Intel Xeon).", "RPBE single point on a slab, with a search for lower electronic states, 2 runs (64 to 84 atoms): 50 to 80 s each on 16 vCPUs (AMD EPYC, Intel Xeon).", "rev-vdW-DF2 force constants of an adsorbate by finite differences in the DFT code, 4 runs (84 atoms): 750 to 919 s each on 16 vCPUs (Intel Xeon)."]}